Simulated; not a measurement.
{"formula": "C8H14O8", "space_group": "P-1", "property": "electric field gradients and quadrupole couplings", "method": {"name": "r²SCAN+rVV10", "program": "dft", "known_error": "In our tests on 74 crystals, 83 quadrupole couplings of various elements lay typically 10% from the measured ones, and within 25% four times in five, though small ones can be far off."}, "notes": ["The gradients are for atoms at rest. Vzz is the tensor's principal value of largest size. A coupling is the size of eQVzz/h, for the isotope's tabulated quadrupole moment Q (Stone, IAEA, INDC(NDS)-0833, 2021). A site's number counts its element's sites in the structure's order.", "Our tests had no ²H. Where water or a CH₃, NH₃ or NH₄ group turns, a measured coupling is an average, and can be far smaller.", "The remaining notes are on the crystal's structure and ground state.", "In a crystal of molecules, the gap in r²SCAN+rVV10 was typically 35 to 45% narrower than by G₀W₀ in our tests."], "caution": "Some of these results are doubtful; see the notes after them.", "structure": {"cell": {"a": 7.716, "b": 7.961, "c": 9.113, "alpha": 95.5, "beta": 109.23, "gamma": 107.13}, "sites": [["C", "2i", 0.0595, 0.2976, 0.1344], ["C", "2i", 0.0631, 0.2694, 0.5458], ["C", "2i", 0.1157, 0.7812, 0.4121], ["C", "2i", 0.2532, 0.3437, 0.6949], ["C", "2i", 0.278, 0.9609, 0.2727], ["C", "2i", 0.2889, 0.197, 0.7853], ["C", "2i", 0.3803, 0.5056, 0.2272], ["C", "2i", 0.4219, 0.4255, 0.6407], ["H", "2i", -0.0052, 0.4018, 0.1359], ["H", "2i", 0.0177, 0.8181, 0.829], ["H", "2i", 0.0596, 0.2579, 0.0167], ["H", "2i", 0.057, 0.3737, 0.4769], ["H", "2i", 0.0639, 0.1525, 0.473], ["H", "2i", 0.2398, 0.042, 0.1865], ["H", "2i", 0.2717, 0.4605, 0.9041], ["H", "2i", 0.298, 0.8434, 0.2191], ["H", "2i", 0.3437, 0.9751, 0.768], ["H", "2i", 0.3268, 0.7133, 0.8205], ["H", "2i", 0.4105, 0.041, 0.3742], ["H", "2i", 0.3933, 0.5326, 0.5817], ["H", "2i", 0.4257, 0.3231, 0.5539], ["H", "2i", 0.4826, 0.1419, 0.0582], ["O", "2i", 0.1148, 0.9055, 0.3236], ["O", "2i", 0.2441, 0.7171, 0.4514], ["O", "2i", 0.2346, 0.479, 0.795], ["O", "2i", 0.2583, 0.3633, 0.2503], ["O", "2i", 0.2977, 0.2065, 0.9225], ["O", "2i", 0.3085, 0.0668, 0.7009], ["O", "2i", 0.3346, 0.5746, 0.1135], ["O", "2i", 0.3898, 0.8433, 0.8623]], "relaxed_in": "r²SCAN+rVV10", "starting_structure": "a measured one from the Crystallography Open Database"}, "values": {"sites": {"C1": {"Vzz_1e21_V_per_m2": 5.24, "asymmetry": 0.03}, "C2": {"Vzz_1e21_V_per_m2": -1.17, "asymmetry": 0.91}, "C3": {"Vzz_1e21_V_per_m2": -3.56, "asymmetry": 0.99}, "C4": {"Vzz_1e21_V_per_m2": 2.97, "asymmetry": 0.06}, "C5": {"Vzz_1e21_V_per_m2": 5.25, "asymmetry": 0.07}, "C6": {"Vzz_1e21_V_per_m2": 3.93, "asymmetry": 0.68}, "C7": {"Vzz_1e21_V_per_m2": 3.72, "asymmetry": 0.94}, "C8": {"Vzz_1e21_V_per_m2": 1.17, "asymmetry": 0.86}, "H1": {"Vzz_1e21_V_per_m2": 2.72, "asymmetry": 0.09, "isotope": "2H", "quadrupole_coupling_size_MHz": 0.188, "highest_NQR_line_MHz": 0.146}, "H2": {"Vzz_1e21_V_per_m2": 2.79, "asymmetry": 0.08, "isotope": "2H", "quadrupole_coupling_size_MHz": 0.193, "highest_NQR_line_MHz": 0.149}, "H3": {"Vzz_1e21_V_per_m2": 2.72, "asymmetry": 0.09, "isotope": "2H", "quadrupole_coupling_size_MHz": 0.188, "highest_NQR_line_MHz": 0.145}, "H4": {"Vzz_1e21_V_per_m2": 2.69, "asymmetry": 0.04, "isotope": "2H", "quadrupole_coupling_size_MHz": 0.186, "highest_NQR_line_MHz": 0.141}, "H5": {"Vzz_1e21_V_per_m2": 2.68, "asymmetry": 0.02, "isotope": "2H", "quadrupole_coupling_size_MHz": 0.185, "highest_NQR_line_MHz": 0.14}, "H6": {"Vzz_1e21_V_per_m2": 2.81, "asymmetry": 0.1, "isotope": "2H", "quadrupole_coupling_size_MHz": 0.194, "highest_NQR_line_MHz": 0.151}, "H7": {"Vzz_1e21_V_per_m2": 3.56, "asymmetry": 0.14, "isotope": "2H", "quadrupole_coupling_size_MHz": 0.246, "highest_NQR_line_MHz": 0.193}, "H8": {"Vzz_1e21_V_per_m2": 2.69, "asymmetry": 0.1, "isotope": "2H", "quadrupole_coupling_size_MHz": 0.186, "highest_NQR_line_MHz": 0.144}, "H9": {"Vzz_1e21_V_per_m2": 1.7, "asymmetry": 0.14, "isotope": "2H", "quadrupole_coupling_size_MHz": 0.117, "highest_NQR_line_MHz": 0.092}, "H10": {"Vzz_1e21_V_per_m2": 3.44, "asymmetry": 0.13, "isotope": "2H", "quadrupole_coupling_size_MHz": 0.238, "highest_NQR_line_MHz": 0.187}, "H11": {"Vzz_1e21_V_per_m2": 2.7, "asymmetry": 0.09, "isotope": "2H", "quadrupole_coupling_size_MHz": 0.187, "highest_NQR_line_MHz": 0.144}, "H12": {"Vzz_1e21_V_per_m2": 2.65, "asymmetry": 0.05, "isotope": "2H", "quadrupole_coupling_size_MHz": 0.183, "highest_NQR_line_MHz": 0.14}, "H13": {"Vzz_1e21_V_per_m2": 2.69, "asymmetry": 0.04, "isotope": "2H", "quadrupole_coupling_size_MHz": 0.186, "highest_NQR_line_MHz": 0.142}, "H14": {"Vzz_1e21_V_per_m2": 3.58, "asymmetry": 0.12, "isotope": "2H", "quadrupole_coupling_size_MHz": 0.247, "highest_NQR_line_MHz": 0.193}, "O1": {"Vzz_1e21_V_per_m2": 15.3, "asymmetry": 0.37, "Vzz_axis": "at 34° to its shortest bond (to C)", "isotope": "17O", "quadrupole_coupling_size_MHz": 9.48, "highest_NQR_line_MHz": 2.77}, "O2": {"Vzz_1e21_V_per_m2": -15.0, "asymmetry": 0.02, "Vzz_axis": "at 89° to its shortest bond (to C)", "isotope": "17O", "quadrupole_coupling_size_MHz": 9.31, "highest_NQR_line_MHz": 2.79}, "O3": {"Vzz_1e21_V_per_m2": -16.1, "asymmetry": 0.96, "Vzz_axis": "at 88° to the line to its nearest atom, an H", "isotope": "17O", "quadrupole_coupling_size_MHz": 9.97, "highest_NQR_line_MHz": 2.65}, "O4": {"Vzz_1e21_V_per_m2": 15.2, "asymmetry": 0.31, "Vzz_axis": "at 34° to its shortest bond (to C)", "isotope": "17O", "quadrupole_coupling_size_MHz": 9.39, "highest_NQR_line_MHz": 2.77}, "O5": {"Vzz_1e21_V_per_m2": -13.0, "asymmetry": 0.27, "Vzz_axis": "at 89° to its shortest bond (to C)", "isotope": "17O", "quadrupole_coupling_size_MHz": 8.07, "highest_NQR_line_MHz": 2.39}, "O6": {"Vzz_1e21_V_per_m2": 12.1, "asymmetry": 0.13, "Vzz_axis": "at 48° to the line to its nearest atom, an H", "isotope": "17O", "quadrupole_coupling_size_MHz": 7.52, "highest_NQR_line_MHz": 2.25}, "O7": {"Vzz_1e21_V_per_m2": -14.5, "asymmetry": 0.07, "Vzz_axis": "at 90° to its shortest bond (to C)", "isotope": "17O", "quadrupole_coupling_size_MHz": 8.96, "highest_NQR_line_MHz": 2.68}, "O8": {"Vzz_1e21_V_per_m2": -14.3, "asymmetry": 0.66, "Vzz_axis": "at 87° to the line to its nearest atom, an H", "isotope": "17O", "quadrupole_coupling_size_MHz": 8.83, "highest_NQR_line_MHz": 2.47}}}, "ground_state": {"method": "r²SCAN+rVV10", "program": "dft", "energy_above_hull_meV_per_atom": 160, "magnetic_order": "none"}, "notes_on_the_results": {"notes": ["By Löwdin's projections, O1's p orbital along the axis of Vzz holds 1.28 electrons, and the two across it 1.71 each on average; O3's p orbital along the axis of Vzz holds 1.91 electrons, and the two across it 1.50 each on average; O4's p orbital along the axis of Vzz holds 1.28 electrons, and the two across it 1.70 each on average. These counts move charge from anions to cations, so they compare only between sites with like neighbours, and to about 0.03 electron. In our tests such counts followed large changes of a gradient, but not always those of about 10%.", "Where the asymmetry is near 1, Vzz's sign and axis say little.", "The remaining notes are on the crystal's structure and ground state.", "Its volume ends 9% smaller than in the measured structure from which it began. The calculation leaves out thermal and zero-point expansion."]}, "run_times": {"this_property": ["r²SCAN+rVV10 single point with electric field gradients (60 atoms, 80 k-points): 31 s on 16 vCPUs (Intel Xeon).", "r²SCAN+rVV10 single point (60 atoms, 80 k-points): 35 s on 16 vCPUs (AMD EPYC).", "Together these used 18 vCPU-minutes."]}}